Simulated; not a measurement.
{"formula": "GdNi2Sn2", "space_group": "P4/nmm", "property": "electric field gradients and quadrupole couplings", "method": {"name": "r²SCAN", "program": "our DFT code", "known_error": "In our tests on 74 crystals, none a known magnet or with a U, 83 quadrupole couplings lay typically 10% from the measured ones, but small ones can be far off, and in four salts with nearly degenerate d orbitals Fe's Mössbauer splittings were mostly 1.6 to 3 times too large."}, "notes": ["The gradients are for atoms at rest. Vzz is the tensor's principal value of largest size. A coupling is the size of eQVzz/h, for the isotope's tabulated quadrupole moment Q (Stone, IAEA, INDC(NDS)-0833, 2021). A site's number counts its element's sites in the structure's order.", "Spin–orbit coupling is left out, which can move the gradients at and beside Gd and Sn. In our tests it moved some heavy elements' by next to nothing, and Bi's in Bi₂Se₃ by over half.", "The gradient at Gd is less sure than the known error says: in our tests on three metals, Gd's was 0.4 to 1.6 times the measured one.", "The gradients are those of the magnetic state, whose order, uneven filling of the orbitals or slight distortion can give a site a gradient or an asymmetry that the structure's symmetry forbids. Where it makes a site's atoms differ, the largest is given. An NQR line leaves out the hyperfine field of that order, which would split it.", "The remaining notes are on the crystal's structure and ground state.", "r²SCAN can choose the wrong magnetic order in a metal."], "caution": "Some of these results are doubtful; see the notes after them.", "structure": {"origin_choice": 2, "cell": {"a": 4.365, "c": 10.104}, "sites": [["Gd", "2c", 0.25, 0.25, 0.2373], ["Ni", "2a", 0.75, 0.25, 0], ["Ni", "2c", 0.25, 0.25, 0.629], ["Sn", "2b", 0.75, 0.25, 0.5], ["Sn", "2c", 0.25, 0.25, 0.8741]], "relaxed_in": "r²SCAN", "starting_structure": "a calculated one from the Open Quantum Materials Database"}, "values": {"sites": {"Gd": {"Vzz_1e21_V_per_m2": 3.58, "asymmetry": 0.05, "Vzz_axis": "along c", "isotope": "155Gd", "quadrupole_coupling_size_MHz": 110, "highest_NQR_line_MHz": 55.0}, "Ni1": {"Vzz_1e21_V_per_m2": null}, "Ni2": {"Vzz_1e21_V_per_m2": -1.34, "asymmetry": 0.02, "isotope": "61Ni", "quadrupole_coupling_size_MHz": 5.25, "highest_NQR_line_MHz": 2.63}, "Sn1": {"Vzz_1e21_V_per_m2": -10.7, "asymmetry": 0.01}, "Sn2": {"Vzz_1e21_V_per_m2": 1.06, "asymmetry": 0.24}}}, "ground_state": {"method": "r²SCAN", "program": "our DFT code", "energy_above_hull_meV_per_atom": 0, "magnetic_order": "antiferromagnetic"}, "notes_on_the_results": {"notes": ["In 10²¹ V/m², Vzz comes out as −0.14 (asymmetry 0.12) at Ni1. That isn't given as a value, since it changes much with the k-points.", "The gradient at Ni2 is less sure than the known error says. In our repeats of gradients over 0.3 × 10²¹ V/m² that passed our other checks, our DFT code's and VASP's sizes differed by over a quarter at 17 of 48 sites of Ni and 12 of 44 of Ir, against 4% of all others.", "At Ni2, Sn1 and Sn2, a coarser mesh of k-points may change the gradient by up to a quarter, or by 0.04 × 10²¹ V/m² where it is small."]}, "run_times": {"this_property": ["Our DFT code, r²SCAN single point with electric field gradients, 2 runs (20 atoms, spin-polarised): 57 s (256 k-points) and 90 s (512 k-points) on 16 vCPUs (AMD EPYC)."]}}